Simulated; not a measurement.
{"formula": "Ni2Fe3Ti(PO4)6", "space_group": "R3", "property": "electric field gradients and quadrupole couplings", "method": {"name": "r²SCAN+U (U = 2.4 eV on Ni, 2.5 eV on Fe and 1.4 eV on Ti)", "program": "our DFT code", "known_error": "In our tests on 74 crystals, none a known magnet or with a U, 83 quadrupole couplings lay typically 10% from the measured ones, but small ones can be far off, and in four salts with nearly degenerate d orbitals Fe's Mössbauer splittings were mostly 1.6 to 3 times too large."}, "notes": ["The gradients are for atoms at rest. Vzz is the tensor's principal value of largest size. A coupling is the size of eQVzz/h, for the isotope's tabulated quadrupole moment Q (Stone, IAEA, INDC(NDS)-0833, 2021). A site's number counts its element's sites in the structure's order.", "The gradients are those of the magnetic state, whose order, uneven filling of the orbitals or slight distortion can give a site a gradient or an asymmetry that the structure's symmetry forbids. Where it makes a site's atoms differ, the largest is given. An NQR line leaves out the hyperfine field of that order, which would split it.", "The remaining notes are on the crystal's structure and ground state.", "r²SCAN+U can choose the wrong magnetic order, or give one to a crystal that really has none."], "caution": "Some of these results are doubtful; see the notes after them.", "values": {"sites": {"Ni1": {"Vzz_1e21_V_per_m2": 0.16, "asymmetry": 0.0, "isotope": "61Ni", "quadrupole_coupling_size_MHz": 0.628, "highest_NQR_line_MHz": 0.314}, "Ni2": {"Vzz_1e21_V_per_m2": 0.13, "asymmetry": 0.0, "isotope": "61Ni", "quadrupole_coupling_size_MHz": 0.503, "highest_NQR_line_MHz": 0.252}, "Fe1": {"Vzz_1e21_V_per_m2": 1.47, "asymmetry": 0.0}, "Fe2": {"Vzz_1e21_V_per_m2": 1.5, "asymmetry": 0.0}, "Fe3": {"Vzz_1e21_V_per_m2": 1.19, "asymmetry": 0.0}, "Ti": {"Vzz_1e21_V_per_m2": 0.29, "asymmetry": 0.0, "Vzz_axis": "along c", "isotope": "49Ti", "quadrupole_coupling_size_MHz": 1.72, "highest_NQR_line_MHz": 0.369}, "P1": {"Vzz_1e21_V_per_m2": 1.8, "asymmetry": 0.59}, "P2": {"Vzz_1e21_V_per_m2": 1.42, "asymmetry": 0.7}, "O1": {"Vzz_1e21_V_per_m2": 9.98, "asymmetry": 0.23, "isotope": "17O", "quadrupole_coupling_size_MHz": 6.18, "highest_NQR_line_MHz": 1.83}, "O2": {"Vzz_1e21_V_per_m2": 9.52, "asymmetry": 0.7, "isotope": "17O", "quadrupole_coupling_size_MHz": 5.9, "highest_NQR_line_MHz": 1.64}, "O3": {"Vzz_1e21_V_per_m2": 9.62, "asymmetry": 0.07, "isotope": "17O", "quadrupole_coupling_size_MHz": 5.95, "highest_NQR_line_MHz": 1.78}, "O4": {"Vzz_1e21_V_per_m2": 9.53, "asymmetry": 0.78, "isotope": "17O", "quadrupole_coupling_size_MHz": 5.9, "highest_NQR_line_MHz": 1.62}, "O5": {"Vzz_1e21_V_per_m2": 9.82, "asymmetry": 0.31, "isotope": "17O", "quadrupole_coupling_size_MHz": 6.08, "highest_NQR_line_MHz": 1.79}, "O6": {"Vzz_1e21_V_per_m2": 10.3, "asymmetry": 0.2, "isotope": "17O", "quadrupole_coupling_size_MHz": 6.37, "highest_NQR_line_MHz": 1.9}, "O7": {"Vzz_1e21_V_per_m2": -9.5, "asymmetry": 0.86, "isotope": "17O", "quadrupole_coupling_size_MHz": 5.88, "highest_NQR_line_MHz": 1.59}, "O8": {"Vzz_1e21_V_per_m2": 9.45, "asymmetry": 0.82, "isotope": "17O", "quadrupole_coupling_size_MHz": 5.85, "highest_NQR_line_MHz": 1.59}}}, "structure": {"cell": {"a": 8.542, "c": 20.381}, "sites": [["Ni", "3a", 0, 0, -0.0001], ["Ni", "3a", 0, 0, 0.5002], ["Fe", "3a", 0, 0, 0.1434], ["Fe", "3a", 0, 0, 0.6435], ["Fe", "3a", 0, 0, 0.8562], ["Ti", "3a", 0, 0, 0.3555], ["P", "9b", 0, 0.7035, 0.2487], ["P", "9b", 0.0006, 0.2962, 0.7496], ["O", "9b", 0.0054, 0.2003, 0.8113], ["O", "9b", 0.014, 0.179, 0.4235], ["O", "9b", 0.013, 0.8176, 0.3092], ["O", "9b", 0.0192, 0.8353, 0.9269], ["O", "9b", 0.139, 0.4668, 0.3545], ["O", "9b", 0.1412, 0.6768, 0.8539], ["O", "9b", 0.1675, 0.4868, 0.7406], ["O", "9b", 0.168, 0.6827, 0.2404]], "relaxed_in": "r²SCAN+U (U = 2.4 eV on Ni, 2.5 eV on Fe and 1.4 eV on Ti)", "starting_structure": "a calculated one from the Materials Project"}, "ground_state": {"method": "r²SCAN+U", "program": "our DFT code", "energy_above_hull_meV_per_atom": 40, "magnetic_order": "ferromagnetic", "kind_of_order_is_decided_in_this_method": false}, "notes_on_the_results": {"notes": ["The gradient at Ni1 and Ni2 is less sure than the known error says. In our repeats of gradients over 0.3 × 10²¹ V/m² that passed our other checks, our DFT code's and VASP's sizes differed by over a quarter at 17 of 48 sites of Ni and 12 of 44 of Ir, against 4% of all others.", "At Ni1, Ni2, Fe1, Fe2, Fe3, P1, P2, O1, O2, O3, O4, O5, O6, O7 and O8, a coarser mesh of k-points may change the gradient by up to a quarter, or by 0.04 × 10²¹ V/m² where it is small.", "Where the asymmetry is near 1, Vzz's sign and axis say little.", "The remaining notes are on the crystal's structure and ground state.", "The magnetic order is undecided, since the lowest states are too close to rank with confidence.", "The electrons with a U may settle in several states, and this is the lowest that a search found in this cell.", "The ground state's Fermi level lies about 0.1 eV below a gap of about 2.6 eV, with 1 hole between them for every 36 atoms. A functional without exact exchange, or a high symmetry, can spread out a carrier that the real crystal traps.", "The crystal comes out as a metal with its U, which suits insulators: a U favours moments, and an order of charges or orbitals that would open a gap can be missed."]}, "run_times": {"this_property": ["Our DFT code, r²SCAN+U single point with electric field gradients, 2 runs (36 atoms, spin-polarised): 93 s (5×5×5 k-mesh) and 2.7 min (6×6×6 k-mesh) on 16 vCPUs (AMD EPYC)."]}}